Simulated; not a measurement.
{"subject": "A step of wet etching: the Ge–Si bond of GeH(OH)₂–SiH₃, attacked in water by H₂O₂ with HF, as an oxidant, with 3 further water molecules", "context": "The cluster is a free molecule that stands for one site of SiGe, with no lattice to hold it. The etchant is met in mixtures of HF and H₂O₂. Clusters and etchants are crossed systematically, so this needn't be a workable etch, and one step's rate isn't a film's etch rate.", "cluster_smiles": "[OH][GeH:1]([OH])[SiH3:2]", "etchant_smiles": "[OH:3][OH:4].F", "numbered_atoms": "1 is the centre, 2 leaves it, and 3 or an atom like it attacks, and parts from 4. Protons on N, O, S and halogens are free to move, so the names are of the starting forms.", "total_charge": 0, "method": {"search": "A learned potential (OrbMol-v2), with a correction for the solvent that we fitted to DFT, searched at random for the complexes, intermediates and saddles, with protons passing directly or by way of the other molecules. It kept only paths on which the named etchant breaks the named bond, though a water may bind the centre too, and which leave the cluster's other bonds whole. So an attack by another of the molecules, on another bond or on a capping group may be faster. Most of that search ran on a quicker network that we taught to copy the potential, which then refined the lowest. A further search sought only a 1,2-shift, in which the oxidant's O binds one end of the bond, and the other end moves on to it as the oxidant splits. All structures are closed shells, so no path by way of radicals, or of the solid's own electrons and holes, was searched.", "structures_and_vibrations": "B3LYP-D4 in PySCF, in a C-PCM continuum of water with SMD's radii (but at least 2 Å for metals), then converged the lowest candidates, followed each saddle downhill to both its ends by relaxations in short steps, and gave the vibrations, by differences of its forces. Its basis is def2-SVP on H to F, and def2-TZVP on heavier atoms without the main groups' f functions, with diffuse functions on N, chalcogens and halogens. Every structure, vibration and energy here is from DFT or beyond. ", "energies": "Final energies are single points by PySCF, in the def2-TZVPD basis with density fitting, in SMD's continuum of water at 25 °C, with SMD18's radii for Br and I and at least 2 Å for each metal. Elements past Kr have def2's scalar-relativistic core potentials, and there is no other relativity, no spin–orbit coupling and no counterpoise correction. The second continuum is C-PCM, with 1.2 times the van der Waals radii (1.32 Å for H, and at least 2.4 Å for metals) and no surface tensions. The values in a vacuum are on the same structures. There most ions with two or more negative charges don't bind their last electrons, which only the basis holds in. CCSD(T) is a composite estimate of its basis limit in a vacuum, with ωB97M-V's solvation energy added: Hartree–Fock in quadruple zeta, MP2's correlation extrapolated from triple and quadruple zeta (both by PySCF), and Psi4's DLPNO-CCSD(T) less its local MP2 in triple zeta, with its normal cut-offs, but for a tight one on pairs and looser ones on triples. The bases are jun-cc-pV(n+d)Z for H, B to F and Al to Cl, cc-pwCVnZ for the d block, and aug-cc-pwCVnZ less its highest diffuse shell for the heavier p block, with core potentials from Cu on. The d block's outer cores and the heavier p block's d shells are correlated, and other cores are frozen. On 14 small reactions of ours, the local approximation was 0.014 eV (0.6% of their mean size) from canonical CCSD(T) on average, and at most 0.04 eV (3%), and bound every complex a little too weakly.", "charges_and_bond_orders": "Charges, Wiberg's bond orders (both in intrinsic atomic orbitals) and frontier levels are ωB97M-V's in SMD. Atoms are numbered by their lines in that point's own structure, and angles are in degrees.", "free_energies": "A free energy adds to each method's energy the zero-point and thermal terms of a rigid rotor and harmonic oscillator, with Grimme's free-rotor entropy for soft modes, at 1 mol/L. Each state is the lowest arrangement that was found for it, with no symmetry number or entropy of conformers, so values are for one bond. Changes of conformer and of hydrogen bonds, the moves of protons away from an intermediate's centre or within the reactants' and products' complexes, and a metal's uptake of water are all taken to be fast.", "barriers_and_rates": "The barrier is the largest rise in free energy along the path, from the separate reactants, their complex, or any intermediate that is reached before that rise's top. B3LYP-D4, with estimated thermal terms, judges which minima off the path are so reached. But where such a minimum seemed deep enough to raise the barrier, and its way in lay within about 30 kJ/mol of that top, ωB97M-V at 25 °C settles it for all methods. Every method's barrier is along the path that is lowest by ωB97M-V, which needn't be its own lowest. Rates are Eyring's, with no tunnelling or recrossing. The continuum is that of pure water at 25 °C at every temperature, which is a rough stand-in for a hot or concentrated bath, and its own entropy is counted in the energy. Bringing molecules together costs a gas's entropy here, so a barrier from the separate reactants probably grows too fast with temperature, by roughly 15 kJ/mol in 100 K, and these rates give no reliable activation energy."}, "known_errors": "These calculations missed their check against measurements, in every method. On 31 measured rates of molecules in water, ωB97M-V's barriers are 13 kJ/mol (17%) off on average, which is over a hundredfold in rate. It orders 49 of 53 clearly different pairs of molecules' rates rightly, but its differences are about as far off as the measured ones are large. Against 19 etch rates of Si, Ge and their compounds, each taken as one site's barrier, it's 27 kJ/mol (30%) off, and orders only 16 of 21 clear pairs rightly, so it doesn't predict selectivities. Its 22 activation energies are 30 kJ/mol (51%) too low on average. No molecule tested an oxidation, fluoride's attack on Si, or any bond of Si or Ge but Si–O, and nothing tested HfO₂, ZrO₂, a low-k film or any III–V compound but AlN. For bonds of Ge, ωB97M-V rightly makes SiGe slower than Si in TMAH, but with a barrier 40 kJ/mol (46%) too high. That of Ge in H₂O₂ is 57 (83%) too high, which wrongly makes it slower than Si there, though it really etches far faster. In our oxidations by peroxides, ωB97M-V is on average 14 kJ/mol (about 12% of the barrier) above CCSD(T) at 100 highest saddles whose O–O is over 1.7 Å, by up to 49, but on average level with it at 292 shorter ones. So a barrier with a long O–O is probably too high, and its choice between two mechanisms with unlike O–O lengths is unreliable. The products' complex is the lowest oxidised form that was found, which may lie further steps beyond the last saddle. In our own tests, three new searches in place of the one, with an earlier and less thorough way of following them up, moved 102 barriers by 4 kJ/mol (6%) on average, 13 of them by over 10, and by at most 26. Converging and vibrating the structures again in a triple-zeta basis on every atom moved 21 smaller cases' barriers by 1.2 kJ/mol (1.4%) on average, and by at most 4. The forces leave out the grid's response. Adding it, on a finer grid, moved 34 structures' free energies by 0.3 kJ/mol on average (0.4% of a typical barrier), and by at most 3.", "separate_reactants": {"about": "The zero of every level is the cluster alone at 1 mol/L, and the etchant together with its waters at 1 mol/L, each in the continuum. That leaves out the coming together of HF and H₂O₂ from a dilute bath, whose free energy is +10 kJ/mol by ωB97M-V at 1 mol/L, from three waters round each.", "cluster": {"centre": "Ge2", "centre's_charge": 1.02, "centre's_neighbours": [{"atoms": "Ge2–Si4", "group": "SiH₃, which leaves", "length_ang": 2.389, "bond_order": 0.96, "charge": 0.44}, {"atoms": "Ge2–O1", "group": "OH", "length_ang": 1.821, "bond_order": 0.75, "charge": -0.89, "hydrogen_bonds_accepted": 0, "angle_from_the_leaving_atom": 106}, {"atoms": "Ge2–O3", "group": "OH", "length_ang": 1.821, "bond_order": 0.75, "charge": -0.89, "hydrogen_bonds_accepted": 0, "angle_from_the_leaving_atom": 106}, {"atoms": "Ge2–H6", "group": "H", "length_ang": 1.54, "bond_order": 0.91, "charge": -0.11, "angle_from_the_leaving_atom": 122}], "highest_filled_eV": -10.414, "lowest_empty_eV": 0.973}, "etchant_with_its_waters": {"molecules": "H₂O₂ + HF + 3 H₂O", "highest_filled_eV": -10.851}}, "mechanism": "oxidation in several steps", "lowest_path_found": [{"point": "the reactants' complex", "molecules": "GeSiH₆O₂ + H₂O₂ + HF + 3 H₂O", "free_energy_at_25_C_kJ_per_mol": {"ωB97M-V": 11.9, "PBE0-D3(BJ)": 5.1, "r²SCAN-D4": 5.0, "LC-ωPBE-D3(BJ)": 10.9, "ωB97M-V in C-PCM": 10.2}, "energy_without_thermal_terms_by_ωB97M-V_kJ_per_mol": -45.6, "centre": "Ge2", "centre's_charge": 1.0, "centre's_neighbours": [{"atoms": "Ge2–Si4", "group": "SiH₃, which leaves", "length_ang": 2.4, "bond_order": 0.95, "charge": 0.43}, {"atoms": "Ge2–O1", "group": "OH", "length_ang": 1.815, "bond_order": 0.75, "charge": -0.84, "hydrogen_bonds_accepted": 1, "angle_from_the_leaving_atom": 112}, {"atoms": "Ge2–O3", "group": "OH", "length_ang": 1.841, "bond_order": 0.69, "charge": -0.79, "hydrogen_bonds_accepted": 1, "angle_from_the_leaving_atom": 109}, {"atoms": "Ge2–H12", "group": "H", "length_ang": 1.531, "bond_order": 0.94, "charge": -0.08, "angle_from_the_leaving_atom": 122}]}, {"point": "saddle 1", "what": "Between the two ends of its descents, Si4–F7 forms, Ge2–Si4 breaks, H18 moves from O8 to O9, H21 moves from O10 to O8, H22 moves from O9 to O3 and H24 moves from F7 to O10.", "unstable_mode_per_cm": "217i", "that_mode_mostly_changes": ["Si4–F7", "F7–H24", "O10–H24"], "free_energy_at_25_C_kJ_per_mol": {"ωB97M-V": 49.1, "PBE0-D3(BJ)": 46.8, "r²SCAN-D4": 45.0, "LC-ωPBE-D3(BJ)": 50.5, "ωB97M-V in C-PCM": 47.0}, "energy_without_thermal_terms_by_ωB97M-V_kJ_per_mol": -4.1, "centre": "Ge2", "centre's_charge": 0.88, "centre's_neighbours": [{"atoms": "Ge2–Si4", "group": "SiH₃(F), which leaves", "length_ang": 2.456, "bond_order": 0.84, "charge": 0.59}, {"atoms": "Ge2–O1", "group": "OH", "length_ang": 1.857, "bond_order": 0.69, "charge": -0.84, "hydrogen_bonds_accepted": 1, "angle_from_the_leaving_atom": 108}, {"atoms": "Ge2–O3", "group": "OH", "length_ang": 1.855, "bond_order": 0.7, "charge": -0.86, "hydrogen_bonds_accepted": 1, "angle_from_the_leaving_atom": 106}, {"atoms": "Ge2–H12", "group": "H", "length_ang": 1.554, "bond_order": 0.91, "charge": -0.12, "angle_from_the_leaving_atom": 131}], "other_changing_bonds": [{"atoms": "Si4–F7", "length_ang": 2.151, "bond_order": 0.18}, {"atoms": "F7–H24", "length_ang": 1.248, "bond_order": 0.32}, {"atoms": "O8–H21", "length_ang": 1.5, "bond_order": 0.21}, {"atoms": "O10–H21", "length_ang": 1.039, "bond_order": 0.63}, {"atoms": "O10–H24", "length_ang": 1.119, "bond_order": 0.51}]}, {"point": "intermediate 1", "what": "an intermediate with the bond broken and nothing in its place", "molecules": "GeH₄O₂ + SiH₃F + H₂O₂ + 3 H₂O", "free_energy_at_25_C_kJ_per_mol": {"ωB97M-V": 0.9, "PBE0-D3(BJ)": 19.5, "r²SCAN-D4": 12.5, "LC-ωPBE-D3(BJ)": 35.8, "ωB97M-V in C-PCM": -1.9}, "energy_without_thermal_terms_by_ωB97M-V_kJ_per_mol": -62.3, "centre": "Ge2", "centre's_charge": 0.52, "centre's_neighbours": [{"atoms": "Ge2–Si4", "group": "SiH₃(F), which leaves", "length_ang": 5.322, "bond_order": 0, "charge": 1.08}, {"atoms": "Ge2–O1", "group": "OH₂", "length_ang": 2.092, "bond_order": 0.46, "charge": -0.69, "hydrogen_bonds_accepted": 0, "angle_from_the_leaving_atom": 96}, {"atoms": "Ge2–O3", "group": "OH", "length_ang": 1.915, "bond_order": 0.7, "charge": -0.84, "hydrogen_bonds_accepted": 1, "angle_from_the_leaving_atom": 50}, {"atoms": "Ge2–H12", "group": "H", "length_ang": 1.619, "bond_order": 0.9, "charge": -0.19, "angle_from_the_leaving_atom": 42}]}, {"point": "held point 1", "what": "No lower saddle was found for this part, in which Si4–O6 forms. In its place this is the structure relaxed with Si4–O6 held apart, from which DFT falls to the bonded side when it's let go.", "force_left_on_that_bond_eV_per_ang": 0.12, "free_energy_at_25_C_kJ_per_mol": {"ωB97M-V": 3.8, "PBE0-D3(BJ)": 22.4, "r²SCAN-D4": 17.8, "LC-ωPBE-D3(BJ)": 35.7, "ωB97M-V in C-PCM": -3.0}, "energy_without_thermal_terms_by_ωB97M-V_kJ_per_mol": -53.8, "centre": "Ge2", "centre's_charge": 0.47, "centre's_neighbours": [{"atoms": "Ge2–Si4", "group": "SiH₃(F), which leaves", "length_ang": 6.327, "bond_order": 0, "charge": 1.09}, {"atoms": "Ge2–O1", "group": "OH", "length_ang": 1.915, "bond_order": 0.7, "charge": -0.84, "hydrogen_bonds_accepted": 1, "angle_from_the_leaving_atom": 75}, {"atoms": "Ge2–O3", "group": "OH₂", "length_ang": 2.085, "bond_order": 0.46, "charge": -0.69, "hydrogen_bonds_accepted": 0, "angle_from_the_leaving_atom": 20}, {"atoms": "Ge2–H12", "group": "H", "length_ang": 1.61, "bond_order": 0.94, "charge": -0.18, "angle_from_the_leaving_atom": 84}], "other_changing_bonds": [{"atoms": "Si4–O6", "length_ang": 3.366, "bond_order": 0}]}, {"point": "intermediate 2", "what": "an intermediate with the bond broken and nothing in its place", "molecules": "SiH₅O₂F + GeH₄O₂ + 3 H₂O", "free_energy_at_25_C_kJ_per_mol": {"ωB97M-V": -6.0, "PBE0-D3(BJ)": 15.6, "r²SCAN-D4": 6.8, "LC-ωPBE-D3(BJ)": 29.1, "ωB97M-V in C-PCM": -11.6}, "energy_without_thermal_terms_by_ωB97M-V_kJ_per_mol": -71.1, "centre": "Ge2", "centre's_charge": 0.47, "centre's_neighbours": [{"atoms": "Ge2–Si4", "group": "SiH₃(F)(O), which leaves", "length_ang": 5.962, "bond_order": 0, "charge": 1.07}, {"atoms": "Ge2–O1", "group": "OH₂", "length_ang": 2.114, "bond_order": 0.45, "charge": -0.69, "hydrogen_bonds_accepted": 0, "angle_from_the_leaving_atom": 76}, {"atoms": "Ge2–O3", "group": "OH", "length_ang": 1.907, "bond_order": 0.71, "charge": -0.84, "hydrogen_bonds_accepted": 1, "angle_from_the_leaving_atom": 18}, {"atoms": "Ge2–H12", "group": "H", "length_ang": 1.614, "bond_order": 0.94, "charge": -0.18, "angle_from_the_leaving_atom": 94}]}, {"point": "saddle 2", "what": "Between the two ends of its descents, H19 moves from O6 to O9 and H23 moves from O9 to O1.", "unstable_mode_per_cm": "535i", "that_mode_mostly_changes": ["O6–H19", "O9–H19", "O1–H23"], "free_energy_at_25_C_kJ_per_mol": {"ωB97M-V": 7.5, "PBE0-D3(BJ)": 21.1, "r²SCAN-D4": 10.1, "LC-ωPBE-D3(BJ)": 35.6, "ωB97M-V in C-PCM": 4.3}, "energy_without_thermal_terms_by_ωB97M-V_kJ_per_mol": -44.7, "centre": "Ge2", "centre's_charge": 0.49, "centre's_neighbours": [{"atoms": "Ge2–Si4", "group": "SiH₃(F)(O), which leaves", "length_ang": 5.917, "bond_order": 0, "charge": 1.06}, {"atoms": "Ge2–O1", "group": "OH", "length_ang": 1.943, "bond_order": 0.65, "charge": -0.79, "hydrogen_bonds_accepted": 1, "angle_from_the_leaving_atom": 68}, {"atoms": "Ge2–O3", "group": "OH₂", "length_ang": 2.071, "bond_order": 0.48, "charge": -0.69, "hydrogen_bonds_accepted": 0, "angle_from_the_leaving_atom": 29}, {"atoms": "Ge2–H12", "group": "H", "length_ang": 1.605, "bond_order": 0.94, "charge": -0.17, "angle_from_the_leaving_atom": 75}], "other_changing_bonds": [{"atoms": "O1–H23", "length_ang": 1.355, "bond_order": 0.3}, {"atoms": "Si4–O6", "length_ang": 1.99, "bond_order": 0.36}, {"atoms": "O6–H19", "length_ang": 1.283, "bond_order": 0.35}, {"atoms": "O9–H19", "length_ang": 1.142, "bond_order": 0.49}, {"atoms": "O9–H23", "length_ang": 1.097, "bond_order": 0.54}]}, {"point": "intermediate 3", "what": "an intermediate with the bond broken and nothing in its place", "molecules": "SiH₄O₂F⁻ + GeH₅O₂⁺ + 3 H₂O", "free_energy_at_25_C_kJ_per_mol": {"ωB97M-V": -2.7, "PBE0-D3(BJ)": 18.1, "r²SCAN-D4": 8.0, "LC-ωPBE-D3(BJ)": 33.4, "ωB97M-V in C-PCM": -1.8}, "energy_without_thermal_terms_by_ωB97M-V_kJ_per_mol": -73.4, "centre": "Ge2", "centre's_charge": 0.54, "centre's_neighbours": [{"atoms": "Ge2–Si4", "group": "SiH₃(F)(O), which leaves", "length_ang": 5.971, "bond_order": 0, "charge": 1.07}, {"atoms": "Ge2–O1", "group": "OH₂", "length_ang": 2.056, "bond_order": 0.5, "charge": -0.68, "hydrogen_bonds_accepted": 0, "angle_from_the_leaving_atom": 66}, {"atoms": "Ge2–O3", "group": "OH₂", "length_ang": 2.029, "bond_order": 0.53, "charge": -0.68, "hydrogen_bonds_accepted": 0, "angle_from_the_leaving_atom": 26}, {"atoms": "Ge2–H12", "group": "H", "length_ang": 1.602, "bond_order": 0.95, "charge": -0.15, "angle_from_the_leaving_atom": 88}]}, {"point": "held point 2", "what": "No lower saddle was found for this part, in which Si4–F7 breaks. In its place this is the structure relaxed with Si4–F7 held apart, from which DFT falls to the bonded side when it's let go.", "force_left_on_that_bond_eV_per_ang": 0.1, "free_energy_at_25_C_kJ_per_mol": {"ωB97M-V": 24.1, "PBE0-D3(BJ)": 42.2, "r²SCAN-D4": 33.4, "LC-ωPBE-D3(BJ)": 55.1, "ωB97M-V in C-PCM": 18.6}, "energy_without_thermal_terms_by_ωB97M-V_kJ_per_mol": -32.7, "centre": "Ge2", "centre's_charge": 0.51, "centre's_neighbours": [{"atoms": "Ge2–Si4", "group": "SiH₃(O), which leaves", "length_ang": 5.594, "bond_order": 0, "charge": 1.0}, {"atoms": "Ge2–O1", "group": "OH₂", "length_ang": 2.004, "bond_order": 0.56, "charge": -0.7, "hydrogen_bonds_accepted": 0, "angle_from_the_leaving_atom": 29}, {"atoms": "Ge2–O3", "group": "OH₂", "length_ang": 2.035, "bond_order": 0.52, "charge": -0.69, "hydrogen_bonds_accepted": 0, "angle_from_the_leaving_atom": 64}, {"atoms": "Ge2–H12", "group": "H", "length_ang": 1.602, "bond_order": 0.95, "charge": -0.15, "angle_from_the_leaving_atom": 94}], "other_changing_bonds": [{"atoms": "Si4–F7", "length_ang": 3.277, "bond_order": 0.03}]}, {"point": "intermediate 4", "what": "an intermediate with the bond broken and nothing in its place", "molecules": "GeH₅O₂⁺ + SiH₄O₂ + F⁻ + 3 H₂O", "free_energy_at_25_C_kJ_per_mol": {"ωB97M-V": 5.5, "PBE0-D3(BJ)": 18.6, "r²SCAN-D4": 10.6, "LC-ωPBE-D3(BJ)": 36.1, "ωB97M-V in C-PCM": -3.2}, "energy_without_thermal_terms_by_ωB97M-V_kJ_per_mol": -55.5, "centre": "Ge2", "centre's_charge": 0.52, "centre's_neighbours": [{"atoms": "Ge2–Si4", "group": "SiH₃(O), which leaves", "length_ang": 5.396, "bond_order": 0, "charge": 1.03}, {"atoms": "Ge2–O1", "group": "OH₂", "length_ang": 2.022, "bond_order": 0.53, "charge": -0.69, "hydrogen_bonds_accepted": 0, "angle_from_the_leaving_atom": 43}, {"atoms": "Ge2–O3", "group": "OH₂", "length_ang": 2.023, "bond_order": 0.53, "charge": -0.69, "hydrogen_bonds_accepted": 0, "angle_from_the_leaving_atom": 94}, {"atoms": "Ge2–H12", "group": "H", "length_ang": 1.601, "bond_order": 0.95, "charge": -0.15, "angle_from_the_leaving_atom": 132}], "imaginary_modes_counted_as_real_per_cm": ["4i"]}, {"point": "saddle 3", "what": "Between the two ends of its descents, Ge2–O5 forms, O5–O6 breaks, H13 moves from O8 to O6, H17 moves from O3 to O8 and H19 moves from O1 to F7.", "unstable_mode_per_cm": "464i", "that_mode_mostly_changes": ["O5–O6", "Ge2–O5"], "free_energy_at_25_C_kJ_per_mol": {"ωB97M-V": 73.3, "PBE0-D3(BJ)": 67.6, "r²SCAN-D4": 30.2, "LC-ωPBE-D3(BJ)": 114.1, "ωB97M-V in C-PCM": 60.7}, "energy_without_thermal_terms_by_ωB97M-V_kJ_per_mol": 22.2, "centre": "Ge2", "centre's_charge": 0.68, "centre's_neighbours": [{"atoms": "Ge2–Si4", "group": "SiH₃(O), which leaves", "length_ang": 3.123, "bond_order": 0.15, "charge": 0.95}, {"atoms": "Ge2–O1", "group": "OH₂", "length_ang": 1.932, "bond_order": 0.6, "charge": -0.72, "hydrogen_bonds_accepted": 0, "angle_from_the_leaving_atom": 110}, {"atoms": "Ge2–O3", "group": "OH₂", "length_ang": 1.986, "bond_order": 0.53, "charge": -0.69, "hydrogen_bonds_accepted": 0, "angle_from_the_leaving_atom": 104}, {"atoms": "Ge2–O5", "group": "O(O)(Si)", "length_ang": 2.328, "bond_order": 0.28, "charge": -0.57, "hydrogen_bonds_accepted": 0, "angle_from_the_leaving_atom": 33}, {"atoms": "Ge2–H12", "group": "H", "length_ang": 1.593, "bond_order": 0.88, "charge": -0.15, "angle_from_the_leaving_atom": 152}], "other_changing_bonds": [{"atoms": "O1–H19", "length_ang": 1.127, "bond_order": 0.51}, {"atoms": "O5–O6", "length_ang": 1.652, "bond_order": 0.8}, {"atoms": "O6–H13", "length_ang": 1.758, "bond_order": 0.09}, {"atoms": "F7–H19", "length_ang": 1.234, "bond_order": 0.33}]}, {"point": "the products' complex", "molecules": "GeSiH₆O₃ + HF + 4 H₂O", "free_energy_at_25_C_kJ_per_mol": {"ωB97M-V": -443.3, "PBE0-D3(BJ)": -430.8, "r²SCAN-D4": -441.6, "LC-ωPBE-D3(BJ)": -439.3, "ωB97M-V in C-PCM": -444.8}, "energy_without_thermal_terms_by_ωB97M-V_kJ_per_mol": -506.0, "centre": "Ge2", "centre's_charge": 1.49, "centre's_neighbours": [{"atoms": "Ge2–Si4", "group": "SiH₃(O), which leaves", "length_ang": 3.185, "bond_order": 0, "charge": 1.02}, {"atoms": "Ge2–O1", "group": "OH", "length_ang": 1.776, "bond_order": 0.81, "charge": -0.89, "hydrogen_bonds_accepted": 0}, {"atoms": "Ge2–O3", "group": "OH", "length_ang": 1.779, "bond_order": 0.8, "charge": -0.9, "hydrogen_bonds_accepted": 0}, {"atoms": "Ge2–O5", "group": "O(Si)", "length_ang": 1.814, "bond_order": 0.66, "charge": -0.97, "hydrogen_bonds_accepted": 1}, {"atoms": "Ge2–H12", "group": "H", "length_ang": 1.519, "bond_order": 0.91, "charge": -0.08}]}], "barrier": {"at_25_C_kJ_per_mol": {"ωB97M-V": 79.3, "PBE0-D3(BJ)": 67.6, "r²SCAN-D4": 45.0, "LC-ωPBE-D3(BJ)": 114.1, "ωB97M-V in C-PCM": 72.3}, "range_over_the_methods_kJ_per_mol": 69.1, "that_range_as_percent_of_ωB97M-V's_barrier": 87, "by_ωB97M-V_it_runs": "from intermediate 2 to saddle 3", "its_parts_by_ωB97M-V_kJ_per_mol": {"energy_in_a_vacuum": 79.2, "the_continuum": 14.1, "zero_point_energy": -15.7, "thermal_enthalpy": -1.5, "minus_T_times_entropy": 3.2}, "the_same_rise_by_the_structures'_B3LYP-D4_kJ_per_mol": 41.8}, "rates": [{"celsius": 25, "barrier_by_ωB97M-V_kJ_per_mol": 79.3, "log10_of_the_rate_per_second_with_1_mol_per_L_of_etchant_with_its_parts_together": {"ωB97M-V": -1.1, "PBE0-D3(BJ)": 1.0, "r²SCAN-D4": 4.9, "LC-ωPBE-D3(BJ)": -7.2, "ωB97M-V in C-PCM": 0.1}}, {"celsius": 80, "barrier_by_ωB97M-V_kJ_per_mol": 83.4, "log10_of_the_rate_per_second_with_1_mol_per_L_of_etchant_with_its_parts_together": {"ωB97M-V": 0.5, "PBE0-D3(BJ)": 1.4, "r²SCAN-D4": 4.7, "LC-ωPBE-D3(BJ)": -5.5, "ωB97M-V in C-PCM": 2.1}}], "another_path": {"mechanism": "oxidation in several steps", "points": ["the reactants' complex", "saddle 1", "intermediate 1", {"point": "saddle 4", "what": "Between the two ends of its descents, Si4–O9 forms, H18 moves from O9 to O8 and H19 moves from O8 to O1.", "unstable_mode_per_cm": "906i", "that_mode_mostly_changes": ["O8–H18", "O9–H18", "O8–H19"], "free_energy_at_25_C_kJ_per_mol": {"ωB97M-V": 60.5, "PBE0-D3(BJ)": 72.8, "r²SCAN-D4": 60.7, "LC-ωPBE-D3(BJ)": 90.8, "ωB97M-V in C-PCM": 58.0}, "energy_without_thermal_terms_by_ωB97M-V_kJ_per_mol": 11.3, "centre": "Ge2", "centre's_charge": 0.53, "centre's_neighbours": [{"atoms": "Ge2–Si4", "group": "SiH₃(F)(O), which leaves", "length_ang": 4.54, "bond_order": 0, "charge": 1.07}, {"atoms": "Ge2–O1", "group": "OH₂", "length_ang": 1.993, "bond_order": 0.57, "charge": -0.71, "hydrogen_bonds_accepted": 0, "angle_from_the_leaving_atom": 85}, {"atoms": "Ge2–O3", "group": "OH₂", "length_ang": 2.065, "bond_order": 0.49, "charge": -0.68, "hydrogen_bonds_accepted": 0, "angle_from_the_leaving_atom": 98}, {"atoms": "Ge2–H12", "group": "H", "length_ang": 1.602, "bond_order": 0.95, "charge": -0.15, "angle_from_the_leaving_atom": 172}], "other_changing_bonds": [{"atoms": "O1–H19", "length_ang": 1.117, "bond_order": 0.52}, {"atoms": "Si4–O9", "length_ang": 1.918, "bond_order": 0.39}, {"atoms": "O8–H18", "length_ang": 1.229, "bond_order": 0.41}, {"atoms": "O8–H19", "length_ang": 1.323, "bond_order": 0.33}, {"atoms": "O9–H18", "length_ang": 1.194, "bond_order": 0.44}]}, {"point": "intermediate 5", "what": "an intermediate with the bond broken and nothing in its place", "molecules": "GeH₅O₂⁺ + SiH₄OF⁻ + H₂O₂ + 2 H₂O", "free_energy_at_25_C_kJ_per_mol": {"ωB97M-V": 35.5, "PBE0-D3(BJ)": 56.8, "r²SCAN-D4": 48.8, "LC-ωPBE-D3(BJ)": 70.9, "ωB97M-V in C-PCM": 37.9}, "energy_without_thermal_terms_by_ωB97M-V_kJ_per_mol": -35.4, "centre": "Ge2", "centre's_charge": 0.56, "centre's_neighbours": [{"atoms": "Ge2–Si4", "group": "SiH₃(F)(O), which leaves", "length_ang": 4.355, "bond_order": 0, "charge": 1.06}, {"atoms": "Ge2–O1", "group": "OH₂", "length_ang": 2.057, "bond_order": 0.49, "charge": -0.67, "hydrogen_bonds_accepted": 0, "angle_from_the_leaving_atom": 98}, {"atoms": "Ge2–O3", "group": "OH₂", "length_ang": 2.038, "bond_order": 0.52, "charge": -0.68, "hydrogen_bonds_accepted": 0, "angle_from_the_leaving_atom": 90}, {"atoms": "Ge2–H12", "group": "H", "length_ang": 1.6, "bond_order": 0.96, "charge": -0.14, "angle_from_the_leaving_atom": 174}]}, {"point": "saddle 5", "what": "Between the two ends of its descents, Si4–F7 breaks, H13 moves from O3 to O10 and H24 moves from O10 to F7.", "unstable_mode_per_cm": "131i", "that_mode_mostly_changes": ["Si4–F7", "F7–H24"], "free_energy_at_25_C_kJ_per_mol": {"ωB97M-V": 55.3, "PBE0-D3(BJ)": 72.2, "r²SCAN-D4": 60.8, "LC-ωPBE-D3(BJ)": 88.2, "ωB97M-V in C-PCM": 55.8}, "energy_without_thermal_terms_by_ωB97M-V_kJ_per_mol": -10.7, "centre": "Ge2", "centre's_charge": 0.51, "centre's_neighbours": [{"atoms": "Ge2–Si4", "group": "SiH₃(F)(O), which leaves", "length_ang": 5.192, "bond_order": 0, "charge": 1.04}, {"atoms": "Ge2–O1", "group": "OH₂", "length_ang": 2.135, "bond_order": 0.42, "charge": -0.68, "hydrogen_bonds_accepted": 0, "angle_from_the_leaving_atom": 91}, {"atoms": "Ge2–O3", "group": "OH", "length_ang": 1.926, "bond_order": 0.67, "charge": -0.79, "hydrogen_bonds_accepted": 1, "angle_from_the_leaving_atom": 87}, {"atoms": "Ge2–H12", "group": "H", "length_ang": 1.609, "bond_order": 0.95, "charge": -0.16, "angle_from_the_leaving_atom": 178}], "other_changing_bonds": [{"atoms": "O3–H13", "length_ang": 1.361, "bond_order": 0.29}, {"atoms": "Si4–F7", "length_ang": 2.221, "bond_order": 0.17}, {"atoms": "F7–H24", "length_ang": 1.439, "bond_order": 0.2}, {"atoms": "O10–H13", "length_ang": 1.092, "bond_order": 0.54}, {"atoms": "O10–H24", "length_ang": 1.035, "bond_order": 0.63}]}, {"point": "intermediate 6", "what": "an intermediate with the bond broken and nothing in its place", "molecules": "GeH₄O₂ + SiH₄O + H₂O₂ + HF + 2 H₂O", "free_energy_at_25_C_kJ_per_mol": {"ωB97M-V": 12.6, "PBE0-D3(BJ)": 24.6, "r²SCAN-D4": 18.4, "LC-ωPBE-D3(BJ)": 42.8, "ωB97M-V in C-PCM": 11.5}, "energy_without_thermal_terms_by_ωB97M-V_kJ_per_mol": -43.8, "centre": "Ge2", "centre's_charge": 0.55, "centre's_neighbours": [{"atoms": "Ge2–Si4", "group": "SiH₃(O), which leaves", "length_ang": 5.236, "bond_order": 0, "charge": 1.03}, {"atoms": "Ge2–O1", "group": "OH₂", "length_ang": 2.032, "bond_order": 0.52, "charge": -0.68, "hydrogen_bonds_accepted": 0, "angle_from_the_leaving_atom": 36}, {"atoms": "Ge2–O3", "group": "OH", "length_ang": 1.993, "bond_order": 0.58, "charge": -0.75, "hydrogen_bonds_accepted": 2, "angle_from_the_leaving_atom": 57}, {"atoms": "Ge2–H12", "group": "H", "length_ang": 1.613, "bond_order": 0.91, "charge": -0.18, "angle_from_the_leaving_atom": 78}]}, {"point": "saddle 6", "what": "Between the two ends of its descents, Ge2–O5 forms, O5–O6 breaks, H19 moves from O1 to O10 and H25 moves from O10 to O6.", "unstable_mode_per_cm": "496i", "that_mode_mostly_changes": ["O5–O6", "Ge2–O5"], "free_energy_at_25_C_kJ_per_mol": {"ωB97M-V": 79.3, "PBE0-D3(BJ)": 80.6, "r²SCAN-D4": 45.8, "LC-ωPBE-D3(BJ)": 122.2, "ωB97M-V in C-PCM": 70.8}, "energy_without_thermal_terms_by_ωB97M-V_kJ_per_mol": 35.4, "centre": "Ge2", "centre's_charge": 0.58, "centre's_neighbours": [{"atoms": "Ge2–Si4", "group": "SiH₃(O), which leaves", "length_ang": 4.747, "bond_order": 0, "charge": 1.03}, {"atoms": "Ge2–O1", "group": "OH₂", "length_ang": 2.035, "bond_order": 0.48, "charge": -0.69, "hydrogen_bonds_accepted": 0, "angle_from_the_leaving_atom": 66}, {"atoms": "Ge2–O3", "group": "OH", "length_ang": 1.902, "bond_order": 0.67, "charge": -0.8, "hydrogen_bonds_accepted": 1, "angle_from_the_leaving_atom": 54}, {"atoms": "Ge2–O5", "group": "OH(O)", "length_ang": 2.492, "bond_order": 0.23, "charge": -0.41, "hydrogen_bonds_accepted": 1, "angle_from_the_leaving_atom": 57}, {"atoms": "Ge2–H12", "group": "H", "length_ang": 1.596, "bond_order": 0.91, "charge": -0.15, "angle_from_the_leaving_atom": 135}], "other_changing_bonds": [{"atoms": "O5–O6", "length_ang": 1.644, "bond_order": 0.82}], "other_imaginary_modes_counted_as_real_per_cm": ["77i"]}, "the products' complex"], "barrier_at_25_C_kJ_per_mol": {"ωB97M-V": 79.3, "PBE0-D3(BJ)": 80.6, "r²SCAN-D4": 60.8, "LC-ωPBE-D3(BJ)": 122.2, "ωB97M-V in C-PCM": 74.0}}, "other_minima": [{"point": "intermediate 7", "what": "an intermediate with the bond broken and nothing in its place", "molecules": "GeH₄O₂ + SiH₄O₂ + HF + 3 H₂O", "free_energy_at_25_C_kJ_per_mol": {"ωB97M-V": 17.1, "PBE0-D3(BJ)": 32.3, "r²SCAN-D4": 28.1, "LC-ωPBE-D3(BJ)": 48.0, "ωB97M-V in C-PCM": 6.5}, "energy_without_thermal_terms_by_ωB97M-V_kJ_per_mol": -36.5, "centre": "Ge2", "centre's_charge": 0.5, "centre's_neighbours": [{"atoms": "Ge2–Si4", "group": "SiH₃(O), which leaves", "length_ang": 4.467, "bond_order": 0, "charge": 1.01}, {"atoms": "Ge2–O1", "group": "OH", "length_ang": 1.955, "bond_order": 0.62, "charge": -0.77, "hydrogen_bonds_accepted": 2, "angle_from_the_leaving_atom": 79}, {"atoms": "Ge2–O3", "group": "OH₂", "length_ang": 2.056, "bond_order": 0.49, "charge": -0.68, "hydrogen_bonds_accepted": 0, "angle_from_the_leaving_atom": 61}, {"atoms": "Ge2–H12", "group": "H", "length_ang": 1.605, "bond_order": 0.94, "charge": -0.17, "angle_from_the_leaving_atom": 31}]}], "ways_into_side_wells": [{"from": "intermediate 3", "to": "intermediate 7", "point": "saddle 7", "what": "Between the two ends of its descents, Si4–F7 breaks and H11 moves from O1 to F7.", "unstable_mode_per_cm": "175i", "that_mode_mostly_changes": ["Si4–F7", "F7–H11"], "free_energy_at_25_C_kJ_per_mol": {"ωB97M-V": 45.0, "PBE0-D3(BJ)": 67.1, "r²SCAN-D4": 55.6, "LC-ωPBE-D3(BJ)": 80.8, "ωB97M-V in C-PCM": 42.7}, "energy_without_thermal_terms_by_ωB97M-V_kJ_per_mol": -15.4, "centre": "Ge2", "centre's_charge": 0.54, "centre's_neighbours": [{"atoms": "Ge2–Si4", "group": "SiH₃(F)(O), which leaves", "length_ang": 5.14, "bond_order": 0, "charge": 1.02}, {"atoms": "Ge2–O1", "group": "OH₂", "length_ang": 2.049, "bond_order": 0.5, "charge": -0.69, "hydrogen_bonds_accepted": 1, "angle_from_the_leaving_atom": 43}, {"atoms": "Ge2–O3", "group": "OH₂", "length_ang": 2.016, "bond_order": 0.53, "charge": -0.68, "hydrogen_bonds_accepted": 0, "angle_from_the_leaving_atom": 51}, {"atoms": "Ge2–H12", "group": "H", "length_ang": 1.603, "bond_order": 0.95, "charge": -0.16, "angle_from_the_leaving_atom": 70}], "other_changing_bonds": [{"atoms": "O1–H11", "length_ang": 1.094, "bond_order": 0.55}, {"atoms": "Si4–F7", "length_ang": 2.203, "bond_order": 0.18}, {"atoms": "F7–H11", "length_ang": 1.286, "bond_order": 0.29}]}], "net_reaction": {"about": "That bond's reaction with the neutral reagent, between separate molecules in the continuum with no explicit water, each at 1 mol/L but for water, which is pure. The path's own products may differ from these, as by taking up water. Against eight measured equilibria, ωB97M-V's net reactions are 28 kJ/mol (109%) too favourable for the four in which HF replaces a borate's OH, and 6 (47%) off on average for the rest.", "smiles": "OO + [OH][GeH]([OH])[SiH3] >> O + [OH][GeH]([OH])[O][SiH3]", "free_energy_at_25_C_kJ_per_mol": {"ωB97M-V": -454.6, "PBE0-D3(BJ)": -434.6, "r²SCAN-D4": -447.9, "LC-ωPBE-D3(BJ)": -448.9, "CCSD(T)": -464.0, "ωB97M-V in C-PCM": -454.0}, "energy_without_thermal_terms_by_ωB97M-V_kJ_per_mol": -469.9}, "other_saddles_or_held_points": {"about": "These are the structures' own B3LYP-D4 energies, with no thermal terms, above the reactants' complex. None is on the paths above.", "list": [{"between": ["an intermediate with the bond whole", "an intermediate with the bond whole"], "is_a_saddle": true, "energy_kJ_per_mol": 32.8, "changing_bonds_ang": ["O–H 1.19", "O–H 1.29", "O–H 1.23", "O–H 1.14"]}, {"between": ["the reactants' complex", "an intermediate with the bond whole"], "is_a_saddle": true, "energy_kJ_per_mol": 38.3, "changing_bonds_ang": ["Si–F 2.16", "F–H 1.25", "O–H 1.49", "O–H 1.04", "O–H 1.12"]}, {"between": ["intermediate 1", "an intermediate with the bond whole"], "is_a_saddle": true, "energy_kJ_per_mol": 49.9, "changing_bonds_ang": ["Ge–Si 2.59", "Si–F 1.73"]}, {"between": ["the products' complex", "intermediate 7"], "is_a_saddle": true, "energy_kJ_per_mol": 52.2, "changing_bonds_ang": ["Ge–O 2.36", "O–O 1.64"]}]}, "starts_in_the_search": 14132, "doubts": ["Some of these results are doubtful; see the notes after them."], "series": ["Ge–SiH₃, with H or OH on the centre, in which what changes is the number of OH groups on the centre", "GeH(OH)₂–SiH₃ with each etchant"], "structures_ang": {"the separate cluster": ["O 0.679 1.794 0.522", "Ge 0.283 0.341 -0.503", "O 1.785 -0.688 -0.559", "Si -1.330 -0.910 0.736", "H 1.128 2.487 0.011", "H -0.002 0.835 -1.933", "H 2.411 -0.379 -1.233", "H -2.564 -0.099 0.873", "H -1.626 -2.170 0.012", "H -0.765 -1.211 2.075"], "the reactants' complex": ["O -1.502 0.770 -0.153", "Ge -0.063 1.769 -0.629", "O 1.284 1.323 0.544", "Si 0.669 1.265 -2.859", "O -2.071 0.376 2.420", "O -0.954 -0.404 2.888", "F 0.945 1.492 2.893", "O -0.071 -2.287 0.984", "O -1.526 -1.715 -1.351", "O 2.199 -1.117 0.083", "H -1.533 -0.107 -0.605", "H -0.427 3.192 -0.197", "H 1.687 0.419 0.366", "H 0.821 -0.205 -2.977", "H 1.965 1.945 -3.090", "H -0.355 1.757 -3.811", "H -1.861 0.512 1.449", "H -0.244 0.275 3.011", "H 1.099 1.440 1.852", "H -0.412 -1.631 1.633", "H -0.631 -2.167 0.188", "H -2.384 -2.117 -1.557", "H -1.003 -1.794 -2.165", "H 1.419 -1.622 0.442", "H 2.950 -1.370 0.640"], "saddle 1": ["O -2.305 -1.350 -1.254", "Ge -0.588 -2.057 -1.265", "O 0.314 -0.953 -2.452", "Si 0.416 -1.636 0.936", "O -3.045 0.703 0.208", "O -2.319 1.830 -0.315", "F 1.309 -1.127 2.826", "O 2.291 1.885 0.422", "O 0.312 1.545 -1.347", "O 1.986 1.140 2.829", "H -2.807 -1.524 -2.066", "H -0.764 -3.379 -2.062", "H 0.018 -1.056 -3.369", "H 1.810 -1.532 0.458", "H 0.013 -2.865 1.646", "H -0.345 -0.397 1.190", "H -2.745 -0.058 -0.379", "H 1.537 1.718 -0.216", "H -2.930 2.205 -0.975", "H 3.060 1.437 0.038", "H 2.085 1.446 1.841", "H 0.336 0.671 -1.811", "H -0.590 1.598 -0.968", "H 1.658 0.071 2.849", "H 1.292 1.687 3.236"], "intermediate 1": ["O 2.211 -0.634 0.466", "Ge 1.919 -0.601 -1.605", "O 0.513 0.691 -1.467", "Si -3.353 -1.312 -1.419", "O -0.681 0.933 0.832", "O -0.258 -0.260 1.521", "F -4.643 -0.756 -2.298", "O 1.077 2.738 2.023", "O -1.366 -2.108 -0.069", "O 3.421 1.576 1.260", "H 1.339 -0.566 0.941", "H 0.875 -1.824 -1.409", "H 0.848 1.562 -1.731", "H -2.253 -0.441 -1.863", "H -3.796 -1.114 -0.027", "H -3.253 -2.720 -1.846", "H -0.226 0.855 -0.078", "H 2.611 2.086 1.521", "H -0.775 -0.978 1.060", "H 0.397 2.161 1.603", "H 0.903 3.627 1.678", "H -0.564 -2.141 -0.636", "H -1.470 -3.007 0.283", "H 2.733 0.176 0.756", "H 3.793 2.058 0.504"], "held point 1": ["O 0.681 2.884 -0.664", "Ge 0.432 3.221 1.205", "O 0.069 1.224 1.681", "Si -0.731 -2.957 0.492", "O -2.352 0.432 0.691", "O -2.399 -0.238 -0.580", "F 0.181 -4.211 1.010", "O 2.015 -0.788 -1.412", "O -0.246 0.715 -1.806", "O 2.176 -0.289 1.249", "H 1.628 2.911 -0.868", "H -1.159 3.372 1.010", "H -0.738 0.845 1.254", "H -2.139 -3.402 0.563", "H -0.459 -1.833 1.405", "H -0.308 -2.679 -0.894", "H -2.854 1.254 0.535", "H 0.848 0.605 1.517", "H -1.586 0.121 -1.049", "H 1.833 -1.716 -1.628", "H 1.178 -0.306 -1.626", "H -0.442 0.931 -2.731", "H 0.078 1.574 -1.385", "H 2.150 -0.546 0.290", "H 2.145 -1.123 1.741"], "intermediate 2": ["O 2.096 -0.015 -1.730", "Ge 1.444 -2.024 -1.823", "O 0.105 -1.801 -0.483", "Si -2.035 0.392 2.373", "O 0.920 -0.462 1.563", "O 0.101 0.719 1.558", "F -3.587 0.241 2.972", "O 3.383 0.283 0.591", "O -0.021 1.464 -0.995", "O -2.027 -0.249 -1.594", "H 1.332 0.603 -1.567", "H 0.471 -1.575 -3.029", "H 0.564 -1.022 0.776", "H -2.011 -0.710 1.395", "H -2.088 1.764 1.829", "H -1.244 0.189 3.600", "H 2.565 0.007 1.073", "H 2.685 0.100 -0.930", "H 0.117 1.051 0.609", "H -0.681 -1.333 -0.829", "H 4.038 -0.404 0.786", "H -0.826 0.968 -1.289", "H -0.165 2.396 -1.218", "H -2.869 -0.166 -1.119", "H -2.267 -0.417 -2.519"], "saddle 2": ["O 0.600 2.696 -0.724", "Ge 0.273 3.244 1.111", "O 0.075 1.297 1.789", "Si -1.150 -2.426 0.192", "O -2.133 0.249 0.611", "O -1.781 -0.655 -0.460", "F -0.641 -4.005 0.620", "O 2.176 -0.760 -1.307", "O -0.232 0.653 -1.790", "O 2.296 -0.019 1.323", "H 1.549 2.735 -0.921", "H -1.312 3.247 0.858", "H -0.701 0.816 1.406", "H -2.490 -2.544 0.820", "H -0.107 -1.723 0.973", "H -0.977 -2.629 -1.269", "H -2.881 -0.200 1.048", "H 0.904 0.742 1.627", "H -0.978 0.052 -1.168", "H 2.043 -1.713 -1.424", "H 1.341 -0.349 -1.611", "H -0.628 0.874 -2.649", "H 0.103 1.578 -1.305", "H 2.274 -0.339 0.385", "H 2.377 -0.819 1.864"], "intermediate 3": ["O 1.385 0.291 -2.119", "Ge 0.903 -1.653 -2.580", "O -0.248 -1.826 -0.918", "Si -1.471 0.279 2.547", "O 0.740 -0.576 1.174", "O -0.062 0.624 1.365", "F -2.845 0.144 3.619", "O 3.011 0.420 0.023", "O -0.700 1.475 -1.053", "O -2.495 -0.550 -1.444", "H 2.042 0.364 -1.374", "H 2.176 -2.127 -1.731", "H 0.126 -1.376 -0.093", "H -1.944 -0.853 1.703", "H -1.819 1.692 2.214", "H -0.510 -0.052 3.635", "H 1.603 -0.204 0.862", "H 3.791 -0.158 0.018", "H -0.799 2.439 -1.062", "H -1.159 -1.427 -1.075", "H 3.337 1.297 0.281", "H 0.583 0.825 -1.820", "H -0.475 1.216 -0.107", "H -3.138 -0.581 -0.719", "H -2.034 0.317 -1.345"], "held point 2": ["O 0.092 1.898 -0.534", "Ge -1.654 2.210 -1.465", "O -1.955 0.222 -1.780", "Si 2.095 -1.236 0.850", "O 1.078 -1.139 3.195", "O 1.993 -1.943 2.399", "F 1.763 0.692 -1.779", "O -2.406 -0.821 0.599", "O -0.619 0.836 1.908", "O 0.122 -0.973 -2.808", "H -0.042 1.523 0.371", "H -0.874 2.291 -2.861", "H -1.175 -0.271 -2.205", "H 2.621 0.134 1.004", "H 0.750 -1.249 0.246", "H 3.036 -2.144 0.162", "H 1.671 -0.768 3.875", "H -1.835 -0.230 1.147", "H -0.041 0.260 2.448", "H -2.173 -0.236 -0.911", "H -3.310 -0.672 0.917", "H 0.848 1.353 -1.059", "H -0.965 1.505 2.519", "H 0.833 -0.349 -2.465", "H 0.146 -0.894 -3.773"], "intermediate 4": ["O -1.768 0.200 0.279", "Ge -2.349 -1.736 0.242", "O -0.880 -2.278 -1.038", "Si 0.923 1.360 3.212", "O 0.454 0.561 1.790", "O 1.633 0.392 0.962", "F -1.257 1.375 -1.831", "O 1.481 -2.229 0.114", "O 1.148 1.930 -1.056", "O -0.816 -0.788 -3.177", "H -0.987 0.357 0.865", "H -3.281 -1.399 -1.017", "H 1.510 -2.797 0.899", "H 1.947 0.554 3.910", "H 1.449 2.701 2.875", "H -0.347 1.427 3.965", "H -0.814 -1.733 -1.891", "H -0.963 0.098 -2.739", "H -1.587 0.691 -0.612", "H 1.572 -1.308 0.456", "H 0.031 -2.290 -0.604", "H 1.436 1.014 0.174", "H 0.216 1.769 -1.381", "H 0.065 -0.738 -3.579", "H 1.184 2.869 -0.816"], "saddle 3": ["O -0.645 1.486 -0.815", "Ge -1.731 0.114 0.005", "O -0.790 -1.428 -0.819", "Si -1.040 -0.122 3.041", "O -0.072 0.006 1.635", "O 1.511 -0.058 2.101", "F -0.356 1.455 -3.157", "O 1.565 -2.015 0.193", "O 1.795 2.046 0.331", "O -0.466 -1.130 -3.385", "H 0.221 1.670 -0.370", "H -2.771 0.148 -1.201", "H 1.653 -1.375 0.945", "H -0.088 -0.273 4.165", "H -1.850 1.097 3.267", "H -1.914 -1.316 3.007", "H 0.107 -1.668 -0.416", "H -1.249 -1.382 -3.898", "H -0.501 1.486 -1.933", "H 1.597 -2.896 0.596", "H -0.677 -1.371 -1.827", "H 1.772 0.716 1.545", "H 1.844 2.941 0.706", "H -0.440 -0.132 -3.406", "H 2.524 2.002 -0.310"], "the products' complex": ["O 2.551 1.405 0.305", "Ge 0.971 2.213 0.249", "O 0.018 1.939 1.726", "Si -1.433 1.628 -1.757", "O 0.073 1.401 -1.101", "O 1.088 -1.126 -1.578", "F -0.875 -2.479 -1.693", "O -0.275 -0.751 2.163", "O -2.225 -1.679 0.541", "O 2.079 -1.236 0.926", "H 2.477 0.451 0.556", "H 1.135 3.700 -0.011", "H -0.114 0.975 1.920", "H -1.655 3.067 -2.042", "H -1.483 0.845 -3.013", "H -2.486 1.149 -0.828", "H 0.779 -0.192 -1.496", "H 1.526 -1.301 -0.705", "H -0.006 -1.890 -1.650", "H -1.014 -1.106 1.599", "H -0.462 -1.042 3.068", "H -1.794 -1.978 -0.290", "H -2.802 -0.947 0.271", "H 2.666 -1.876 1.355", "H 1.261 -1.171 1.483"], "saddle 4": ["O 1.753 -1.752 -0.631", "Ge 1.674 -1.908 1.354", "O -0.209 -2.753 1.331", "Si 0.432 2.458 1.254", "O -2.378 1.173 -1.533", "O -1.994 -0.215 -1.625", "F -1.011 1.653 0.863", "O 0.596 0.085 -1.743", "O 0.753 2.227 -0.624", "O -2.068 -1.005 0.998", "H 1.579 2.659 -0.892", "H 2.276 -3.389 1.254", "H -0.964 -2.077 1.186", "H -0.074 2.585 2.689", "H 1.651 1.658 1.553", "H 0.638 3.917 1.017", "H -1.981 1.454 -0.679", "H 0.702 1.168 -1.172", "H 1.224 -0.915 -1.146", "H 0.954 0.190 -2.638", "H -0.345 -3.488 0.710", "H 1.628 -2.571 -1.137", "H -0.991 -0.158 -1.763", "H -1.722 -0.165 1.347", "H -2.124 -0.831 0.026"], "intermediate 5": ["O 1.772 -1.874 -0.955", "Ge 2.011 -1.625 1.073", "O 0.166 -2.396 1.466", "Si 0.355 2.393 1.362", "O -2.547 1.186 -1.512", "O -2.227 -0.208 -1.703", "F -1.284 1.670 0.782", "O 0.418 0.086 -1.973", "O 0.894 2.004 -0.219", "O -1.856 -0.926 0.985", "H 1.821 2.252 -0.348", "H 2.591 -3.115 1.134", "H -0.653 -1.800 1.253", "H -0.409 3.653 1.588", "H 0.298 1.351 2.427", "H 1.729 2.958 1.767", "H -2.097 1.409 -0.656", "H 0.568 0.835 -1.320", "H 1.233 -1.140 -1.407", "H 0.750 0.404 -2.827", "H -0.018 -3.290 1.131", "H 1.430 -2.733 -1.259", "H -1.257 -0.173 -1.932", "H -1.606 0.018 1.115", "H -2.083 -0.939 0.029"], "saddle 5": ["O 1.269 -2.346 -0.962", "Ge 1.629 -2.230 1.139", "O -0.243 -2.528 1.479", "Si 0.533 2.845 1.157", "O -2.302 1.367 -1.466", "O -2.038 -0.031 -1.714", "F -1.237 1.522 0.930", "O 0.627 0.068 -1.795", "O 1.262 1.553 0.343", "O -1.914 -0.835 0.876", "H 2.223 1.656 0.264", "H 1.965 -3.803 1.074", "H -1.158 -1.582 1.130", "H 0.152 2.612 2.567", "H 1.742 3.738 1.307", "H -0.375 3.690 0.352", "H -1.917 1.512 -0.555", "H 0.836 0.667 -1.026", "H 1.085 -1.437 -1.352", "H 1.080 0.443 -2.566", "H -0.564 -3.411 1.235", "H 2.012 -2.724 -1.463", "H -1.053 -0.035 -1.883", "H -1.562 0.125 1.037", "H -2.055 -0.836 -0.106"], "intermediate 6": ["O 0.046 -0.031 -1.976", "Ge 1.368 -1.503 -1.512", "O 1.725 -0.624 0.241", "Si -1.661 2.269 0.493", "O -1.136 -1.073 2.041", "O 0.249 -1.127 2.429", "F 1.829 1.781 0.267", "O -1.483 -3.444 0.893", "O -1.454 0.675 0.066", "O 1.328 2.248 -2.371", "H -1.346 0.004 0.799", "H 0.124 -2.344 -0.921", "H 1.772 0.745 0.249", "H -3.098 2.553 0.736", "H -1.186 3.084 -0.646", "H -0.896 2.583 1.722", "H -1.309 -1.993 1.683", "H -0.895 -3.257 0.133", "H 0.514 0.819 -2.240", "H -1.056 -4.182 1.358", "H 2.616 -0.884 0.529", "H -0.562 0.218 -1.214", "H 0.744 -0.937 1.580", "H 1.631 2.253 -1.437", "H 2.135 2.167 -2.901"], "saddle 6": ["O -1.356 0.226 0.249", "Ge -0.789 1.488 -1.243", "O 0.344 2.489 -0.088", "Si 2.804 -0.213 1.353", "O 0.542 -0.509 -1.915", "O 1.312 -1.959 -2.000", "F -0.421 3.278 2.053", "O -3.978 -0.095 0.475", "O 2.417 0.516 -0.087", "O -0.057 -2.089 0.438", "H 1.808 0.061 -0.711", "H -2.073 2.389 -0.954", "H -0.092 2.930 1.148", "H 3.186 -1.631 1.146", "H 1.677 -0.144 2.314", "H 3.953 0.550 1.891", "H 0.836 -0.115 -2.761", "H -4.399 -0.219 -0.391", "H -0.893 -0.666 0.280", "H -4.223 -0.886 0.982", "H 1.206 2.031 -0.014", "H -2.343 0.071 0.332", "H 0.709 -2.416 -2.614", "H -0.629 -2.868 0.507", "H 0.459 -2.217 -0.391"], "intermediate 7": ["O 0.226 2.007 0.802", "Ge 2.066 1.772 0.185", "O 1.619 0.097 -0.921", "Si 1.334 -2.107 2.275", "O -0.598 -2.263 0.632", "O 0.823 -1.950 0.664", "F -0.215 1.998 3.191", "O -2.458 0.294 -2.363", "O 0.189 0.633 -3.042", "O -1.666 0.079 0.313", "H -0.027 2.013 2.197", "H 2.368 0.792 1.419", "H 1.050 0.259 -1.739", "H 2.792 -1.886 2.185", "H 0.661 -1.098 3.119", "H 1.017 -3.474 2.743", "H -1.014 -1.343 0.496", "H -3.054 1.025 -2.593", "H 0.397 0.071 -3.805", "H 1.243 -0.662 -0.408", "H -2.891 -0.503 -2.708", "H -0.157 2.802 0.398", "H -0.773 0.496 -2.869", "H -1.963 0.181 -0.618", "H -0.970 0.768 0.448"], "saddle 7": ["O 0.042 1.765 1.133", "Ge 1.276 2.464 -0.346", "O 1.590 0.541 -0.864", "Si 0.909 -1.758 2.563", "O 0.030 -2.105 0.123", "O 0.989 -1.338 0.894", "F 1.215 0.419 2.706", "O -2.354 0.594 -2.532", "O 0.261 -0.148 -2.995", "O -1.769 -0.161 0.096", "H 0.564 1.167 1.887", "H 2.529 2.364 0.648", "H 1.053 0.245 -1.671", "H 2.214 -1.667 3.248", "H -0.319 -1.359 3.283", "H 0.725 -3.241 2.409", "H -0.708 -1.426 0.030", "H -2.550 1.532 -2.685", "H 0.270 -1.110 -3.118", "H 1.443 -0.135 -0.141", "H -3.059 0.109 -2.991", "H -0.448 2.477 1.578", "H -0.690 0.090 -2.884", "H -2.016 0.123 -0.812", "H -1.198 0.558 0.441"]}, "notes_on_the_results": {"doubts": ["The structures' own method gives a barrier 38 kJ/mol lower, so ωB97M-V's own saddle may lie elsewhere."]}, "run_times": ["search by a learned potential (OrbMol-v2) plus a model of solvation, 3 runs (25 atoms): 333 to 964 s each on 32 vCPUs (AMD EPYC).", "convergence of saddles, with the descents to their ends, by B3LYP-D4 in C-PCM water, in PySCF, 33 runs (25 atoms): 67 to 1,637 s each on 8 vCPUs (AMD EPYC, Intel Xeon).", "relaxation of the lowest candidates by B3LYP-D4 in C-PCM water, in PySCF, 10 runs (25 atoms): 138 to 473 s each on 8 vCPUs (AMD EPYC, Intel Xeon).", "vibrations by B3LYP-D4 in C-PCM water, in PySCF, 18 runs (25 atoms): 765 to 1,851 s each on 16 vCPUs (AMD EPYC, Intel Xeon).", "def2-TZVPD single points in PySCF, in four functionals in SMD water, and in ωB97M-V also in C-PCM and a vacuum, 30 runs (3 to 25 atoms): 18 to 1,625 s each on 4 vCPUs (AMD EPYC, Intel Xeon).", "search by a learned potential (OrbMol-v2) plus a model of solvation, 3 runs (3 to 10 atoms): 10 to 291 s each on 4 vCPUs (AMD EPYC).", "relaxation of the lowest candidates by B3LYP-D4 in C-PCM water, in PySCF, 6 runs (3 to 15 atoms): 17 to 201 s each on 4 vCPUs (AMD EPYC, Intel Xeon).", "vibrations by B3LYP-D4 in C-PCM water, in PySCF, 6 runs (3 to 15 atoms): 7 to 336 s each on 4 vCPUs (AMD EPYC, Intel Xeon).", "search by a learned potential (OrbMol-v2) plus a model of solvation, 3 runs (11 to 15 atoms): 62 to 381 s each on 16 vCPUs (AMD EPYC)."]}